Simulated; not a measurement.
{"fragment": "cyclo[CH2CHCHCHCHCHCHCH]", "formula": "C8H9", "face": "θ-CuAl₂(001)", "about": "Part of a network of reactions for the thermal atomic layer deposition of CuAl2 on itself. The slab was cut from the crystal at rev-vdW-DF2's lattice (a = 6.044, c = 4.870 Å), and is 7.1 Å thick, with its lowest 55% of atoms held and Al outermost. In rev-vdW-DF2 it had the lowest surface energy of 29 endings of 9 low-index faces that aren't polar, each in its smallest cell, at chemical potentials midway between those of the film's equilibria with its two neighbouring solids. In rev-vdW-DF2's tests of this slab with Cl, CO and an adatom, a finer k-mesh than the energies' moved an energy of adsorption by up to 0.07 eV (5.8%), a wider cell (where the site was the same) by 0.02 eV (1.8%), and more held layers by 0.10 eV (8.0%), where the percentages are of those energies' mean size. The film is taken to be this form of the crystal, though it may grow in another, or be amorphous.", "method": "Plane-wave PAW DFT. rev-vdW-DF2 made the structures and vibrations, from starts that learned potentials proposed, and r²SCAN+rVV10, optB88-vdW and RPBE are single points on those structures. optB88-vdW is close kin to rev-vdW-DF2, so their agreement shows little, and RPBE has no dispersion, so it binds large fragments too weakly. A star marks what is adsorbed. Each fragment is alone in its cell on a clean face, where a film that grows is crowded and rough. Energies are electronic, with no zero-point energy unless they say so. The slab is Al64Cu24, with its lowest 48 atoms held, in a cell of 1.46 nm² by 25 Å, with a dipole correction. Its k-mesh is 3×3 for structures and 3×3 for energies, which are extrapolated from a Gaussian smearing of 0.2 eV. Each energy had a search for lower electronic states. rev-vdW-DF2's also tested for a magnet, and the other methods have spin only where it found one. Free molecules and solids were relaxed in rev-vdW-DF2 too, in cells and meshes of their own, and each method has one cutoff for them and the slab. Atoms count as bonded within 1.22 times the sum of their covalent radii plus 0.1 Å, and hollows of different stacking aren't told apart. Wavenumbers are with the slab held still, so by the reduced mass the stretch of a bond to one of its atoms is too low, by up to about half where that atom is much the lighter.", "search": "The learned potential PET-MAD relaxed 112 starts, which were made by docking it at random sites. It then tried 96 changes to the lowest. Another learned potential relaxed 144 more starts. DFT relaxed 5 of the proposed structures.", "known_errors": ["Against 9 binding energies of H, O and small molecules on Ru, Rh and Ir, derived from measurements, the mean absolute error was 0.33 eV (29% of the mean size) in rev-vdW-DF2, 0.49 (43%) in r²SCAN+rVV10, 0.33 (29%) in optB88-vdW and 0.29 (25%) in RPBE. In rev-vdW-DF2, all of them were too strong. RPBE's error is mostly that of NH₃ and two alkanes, which it binds too weakly or not at all. In rev-vdW-DF2, 7 differences between them of over 0.2 eV (0.61 on average) were 25% off, and 100% had the right sign. So rev-vdW-DF2 missed our pass mark (0.2 eV and 25%, with differences under 50% off and 85% right in sign). Trends between faces are barely tested. No measured case had a halogen, a precursor or a large ligand, or was on Mo or a compound.", "A random 75 early fragments were searched again, about three times as hard and from another seed. In rev-vdW-DF2 that found a state over 0.1 eV lower (3% of a mean formation energy) in 6 of them, by at most 0.8 eV. The larger ones among them had had about 50 to 65 starts on PET-MAD, where later ones have 112."], "first_starts_that_became_something_else_on_PET-MAD": {"[CH]1[CH][CH]2[CH][CH][CH2][CH]2[CH]1*": 5, "[CH]1[CH][CH]2[CH][CH2][CH][CH]2[CH]1*": 2, "[CH]1[CH][CH][CH]2[CH2][CH][CH]2[CH]1*": 1, "[CH]1[CH][CH][CH]2[CH][CH]2[CH2][CH]1*": 1}, "formation_energy_eV": {"reaction": "8 CH4(g) → cyclo[CH2CHCHCHCHCHCHCH]* + 11.5 H2(g)", "rev-vdW-DF2": 8.03, "r²SCAN+rVV10": 9.2, "optB88-vdW": 7.85, "RPBE": 10.29, "range": "2.44 eV, 28% of their mean size (1.35 eV without RPBE)", "signs": "agree"}, "in_rev-vdW-DF2": {"bonded": "C to 1 Al (×3)", "bonds_to_the_slab_Å": {"C1–Al(s)": [2.11], "C7–Al(s)": [2.08], "C12–Al(s)": [2.07]}, "own_bonds_Å": {"C1–C3": 1.48, "C3–C5": 1.36, "C5–C7": 1.47, "C7–C9": 1.54, "C9–C12": 1.54, "C12–C14": 1.47, "C1–C16": 1.48, "C14–C16": 1.37}, "bader_charge_e": -1.87, "bader_charges_e": {"C1": -0.49, "C3": -0.06, "C5": -0.05, "C7": -0.54, "C9": 0.06, "C12": -0.53, "C14": -0.1, "C16": -0.13}, "work_function_eV": {"clean": 4.06, "with_it": 4.03}, "largest_move_of_a_slab_atom_Å": 0.56, "poses_and_their_eV_above_it_on_the_structures_mesh": [["C to 1 Al (×4)", 0.0], ["C to 1 Al (×3)", 0.0], ["C to 1 Al (×4)", 0.08], ["C to 1 Al (×3)", 0.29]], "structure_Å": "C1 0.00 0.00 2.22; H2 -0.28 -1.06 2.22; C3 -1.09 0.74 2.89; H4 -1.88 0.09 3.29; C5 -1.34 2.07 2.98; H6 -2.29 2.34 3.45; C7 -0.55 3.20 2.45; H8 -1.04 4.13 2.79; C9 0.93 3.34 2.85; H10 1.00 3.17 3.95; H11 1.20 4.39 2.68; C12 2.04 2.52 2.18; H13 2.98 3.08 2.32; C14 2.31 1.12 2.52; H15 3.35 0.88 2.79; C16 1.45 0.05 2.53; H17 1.88 -0.91 2.82; Al(s) -0.20 0.45 0.17; Al(s) -0.97 3.40 0.43; Al(s) 1.88 2.57 0.12"}, "run_times": ["a search for a fragment's poses with the learned potential PET-MAD (105 atoms): 755 s on 16 vCPUs (AMD EPYC).", "relaxations with a learned potential, and not DFT (105 atoms): 25 s on one shared H100.", "rev-vdW-DF2 relaxation of a slab, 6 runs (88 to 105 atoms): 45 to 486 s each on 16 vCPUs (AMD EPYC, Intel Xeon).", "rev-vdW-DF2 single point on a slab, with a search for lower electronic states, 4 runs (88 to 105 atoms): 29 to 740 s each on 16 vCPUs (AMD EPYC, Intel Xeon).", "r²SCAN+rVV10 single point on a slab, with a search for lower electronic states, 2 runs (88 to 105 atoms): 112 to 158 s each on 16 vCPUs (AMD EPYC).", "optB88-vdW single point on a slab, with a search for lower electronic states, 2 runs (88 to 105 atoms): 32 to 157 s each on 16 vCPUs (AMD EPYC, Intel Xeon).", "RPBE single point on a slab, with a search for lower electronic states, 2 runs (88 to 105 atoms): 34 to 41 s each on 16 vCPUs (AMD EPYC).", "rev-vdW-DF2 force constants of an adsorbate by finite differences in the DFT code, 3 runs (105 atoms): 965 to 1,124 s each on 16 vCPUs (AMD EPYC)."]}